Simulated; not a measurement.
{"formula": "Cs5SiAs3", "space_group": "Pnma", "property": "refractive index and optical absorption", "method": {"name": "r²SCAN+rVV10 by independent particles, moved to HSE06's gap, without excitons, local fields, phonons or spin–orbit coupling", "program": "dft", "known_error": "In our tests on 54 crystals with direct gaps over 1.2 eV, it missed the refractive index measured below the gap by 3% on average, while Abbe numbers were about a quarter too high, and absorption near the edge was often only half the measured."}, "notes": ["The onsets share the error of HSE06's gap. In our tests on 150 semiconductors to which it gave 1 to 4 eV, HSE06 missed the measured gap by 0.3 eV on average, and was up to about 1 eV too narrow in ionic ones."], "caution": "Some of these results are doubtful; see the notes after them.", "structure": {"cell": {"a": 14.36, "b": 6.036, "c": 15.711}, "sites": [["Cs", "4c", 0.0502, 0.25, 0.1586], ["Cs", "4c", 0.0643, 0.25, 0.455], ["Cs", "4c", 0.1231, 0.25, 0.6883], ["Cs", "4c", 0.2788, 0.25, 0.2986], ["Cs", "4c", 0.3554, 0.25, 0.5513], ["Si", "4c", 0.261, 0.25, 0.9353], ["As", "4c", 0.103, 0.25, 0.915], ["As", "4c", 0.3084, 0.25, 0.0742], ["As", "4c", 0.3665, 0.25, 0.8248]], "relaxed_in": "r²SCAN+rVV10", "starting_structure": "a measured one from the Crystallography Open Database"}, "values": {"refractive_index_at_long_wavelengths": 2.53, "electronic_permittivity": 6.39, "refractive_index_at_589_nm": 3.18, "refractive_index_at_589_nm_by_polarisation": {"along a": 3.42, "along b": 2.47, "along c": 3.55}, "birefringence_at_long_wavelengths": 0.421, "birefringence_at_589_nm": 1.081, "abbe_number": null, "onset_of_direct_absorption_at_1_per_μm_eV": 1.57, "onset_above_band_gap_eV": 0.23, "onset_of_direct_absorption_at_10_per_μm_eV": 2.12, "direct_absorption_at_589_nm_per_μm": 9.1, "efficiency_of_an_ideal_solar_cell_0.5_μm_thick_by_direct_absorption_percent": 25.2}, "ground_state": {"method": "r²SCAN+rVV10", "program": "dft", "energy_above_hull_meV_per_atom": 0, "magnetic_order": "none"}, "notes_on_the_results": {"notes": ["Every transition is moved up by 0.33 eV, which makes the least direct gap 1.53 eV, as in HSE06. The band gap in HSE06 is 1.34 eV, and without phonons nothing is absorbed between the two.", "The transition across r²SCAN+rVV10's least direct gap, at Γ, is weak: its Kane energy 2|p|²/m is 0.03 eV, as a mean over polarisations (0.03 along a, 0.00 along b and 0.05 along c). That is summed over the 3 transitions within about 0.03 eV of the lowest. The first transition at that point whose mean Kane energy is 1 eV or more lies 0.66 eV higher.", "Some polarisation reaches 1 per μm at 1.55 eV, and at 1.76 eV all of them do, a spread of 0.22 eV. By axis, it is first reached at 1.55 eV along a, 1.76 eV along b and 1.57 eV along c.", "Up to 9 eV, the mean ε₂, smoothed by 0.1 eV, has peaks of 5.6 at 2.6 eV, 6.2 at 4.0 eV and 6.5 at 5.2 eV.", "Light of 589 nm lies above the direct gap, so the index there is the real part of a complex one, which we haven't tested and which can change fast with the wavelength. The mean index rises by 0.0051 from 656 to 486 nm, for an Abbe number of 430.0, which doesn't count, since the crystal absorbs at or near those wavelengths.", "Sunlight (AM1.5G) offers 35.1 mA/cm² above the band gap of 1.34 eV, of which a film 500 nm thick on a mirror, with no reflection at its front, absorbs 26.4 by direct transitions. With only the radiative loss of a perfect absorber with that gap, a film's efficiency would be 25.2%.", "The remaining notes are on the crystal's structure and ground state.", "At its size, the gap in r²SCAN+rVV10 is typically 20 to 40% too narrow, by our tests, and can be under half the real one."]}, "run_times": {"this_property": ["HSE06 single point with band energies (36 atoms, 4 k-points, bands at 8 k-points): 64 s on 32 vCPUs (AMD EPYC).", "r²SCAN+rVV10 single point with independent-particle optics (36 atoms, 36 k-points, 18-point k-mesh for the optics, 416 bands, k·p interpolation between the k-points): 1.9 min on 16 vCPUs (AMD EPYC).", "r²SCAN+rVV10 single point with independent-particle optics (36 atoms, 36 k-points, 1 k-point for the optics, 61 empty bands): 49 s on 16 vCPUs (AMD EPYC).", "Together these used 78 vCPU-minutes."]}}